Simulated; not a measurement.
{"material": "amorphous Al₀.₇Sr₀.₃O₁.₃₅ on 4H-SiC", "family": "amorphous insulators on GaN and silicon carbide", "design": {"channel": "4H-SiC", "host": "Al", "guest": "Sr", "share": 0.3, "nitrogen": 0}, "what": "one periodic stack of amorphous Al₀.₇Sr₀.₃O₁.₃₅ and 4H-SiC(0001), with two interfaces", "formula": "Al32Sr14C120H24O74Si120", "method": "Quenched from the melt with the learned potential PET-MAD, and partly relaxed in r²SCAN with the channel's inner planes held. The barriers use this stack's line-up, HSE06 edges for the channel, and dielectric-dependent PBE0 edges for the vibrating glass. The channel is two mirrored halves, whose backs are capped with hydrogen and face each other across a gap.", "check_against_measurements": {"summary": "Barriers for holes were compared with 18 photoemission values from three groups, mostly of simple oxides on GaN. A change of insulator within one group's values was 0.63 eV off, against 1.03 eV for predicting no change, but among the metal oxides alone it was hardly better than predicting no change. Barriers for electrons failed the same check (1.6 eV off, no better than no change), and oxynitrides, the interface's own dipole and the other properties are unchecked.", "properties": {"barrier for holes": {"bar": "missed, with an error in a change of 0.63 eV, where 0.5 was allowed and predicting no change gives 1.03", "least_change_taken_as_resolved": "0.65 eV"}}, "failed": {"barrier for electrons": "an error in a change of 1.63 eV, against a bar of 0.50 and 1.60 for predicting no change"}}, "known_limit": "Against 12 measured cases on GaN and SiC, ten of this method's conduction edges were within about 0.8 eV, as often high as low. MgO's was about 3 eV too low, and that of an oxide of Al and Ti 1.5 eV too high. So a change in the barrier for electrons between insulators was no better than predicting none.", "caveats": ["By our own rule, a cell is partly crystallised if its cations' strongest Bragg peak is over half a perfect crystal's. Glassy ones have 0.15 to 0.4 of it, and some lie between.", "The hybrid's gaps of these glasses can miss those of real films by about 2 eV either way. Silica's is 9.9 eV against a measured 8.9 (Afanas'ev and Stesmans, 2000), and MgO's barriers on GaN are 2.3 eV for holes and 0.1 for electrons, against a measured 1.2 and 2.8 (Supardan and colleagues, 2019)."], "against_photoemission": "This very pair wasn't compared. In the check's Al₂O₃ on 4H-SiC, the insulator's conduction edge over the channel's valence edge is 0.82 eV below one group's measured value, and the barrier for holes is 0.71 eV above one group's measured value. This design may miss by another amount.", "quench_ps": 13.8, "partly_crystallised": false, "strongest_bragg_peak_of_the_cations": 0.204, "barriers_ev": {"electrons": 1.148, "holes": 2.322}, "r2scan_gap_at_one_k_point_ev": 2.854, "largest_force_left_ev_angstrom": 0.035, "structure_from_learned_potential": {"lattice_angstrom": [[9.228, 5.328, 0.0], [-9.228, 5.328, 0.0], [0.0, 0.0, 46.892]], "sites_fractional": [["Si", 0.0018, 0.504, 0.584], ["Si", 0.1673, 0.8395, 0.5853], ["Si", 0.9965, 0.9992, 0.5862], ["Si", 0.1624, 0.333, 0.5858], ["Si", 0.3299, 0.6662, 0.585], ["Si", 0.3435, 0.1666, 0.5851], ["Si", 0.4996, 0.5003, 0.584], ["Si", 0.6597, 0.8341, 0.5863], ["Si", 0.4984, 0.9957, 0.5835], ["Si", 0.6702, 0.3348, 0.5811], ["Si", 0.838, 0.6729, 0.5834], ["Si", 0.8315, 0.1665, 0.5843], ["C", 0.1665, 0.6699, 0.5713], ["C", 0.3356, 0.0009, 0.5705], ["C", 0.1706, 0.1676, 0.5738], ["C", 0.3315, 0.4985, 0.5723], ["C", 0.4967, 0.8306, 0.5707], ["C", 0.5022, 0.3358, 0.5704], ["C", 0.6661, 0.6691, 0.5721], ["C", 0.8295, 0.9985, 0.5719], ["C", 0.6649, 0.1653, 0.5705], ["C", 0.8352, 0.5035, 0.5704], ["C", 0.0006, 0.8371, 0.5708], ["C", 0.9993, 0.3343, 0.5707], ["Si", 0.1668, 0.6675, 0.531], ["Si", 0.3334, 0.9999, 0.5306], ["Si", 0.1673, 0.1666, 0.5318], ["Si", 0.3327, 0.4995, 0.5311], ["Si", 0.4994, 0.8329, 0.5307], ["Si", 0.4998, 0.3336, 0.5302], ["Si", 0.6666, 0.6677, 0.531], ["Si", 0.8324, 0.9992, 0.5313], ["Si", 0.6663, 0.166, 0.5302], ["Si", 0.8341, 0.5009, 0.5302], ["Si", 0.0001, 0.8342, 0.5308], ["Si", 0.0001, 0.3334, 0.5307], ["C", 0.1667, 0.5, 0.5174], ["C", 0.3333, 0.8333, 0.5174], ["C", 0.1667, 1.0, 0.5174], ["C", 0.3333, 0.3333, 0.5174], ["C", 0.5, 0.6667, 0.5174], ["C", 0.5, 0.1667, 0.5174], ["C", 0.6667, 0.5, 0.5174], ["C", 0.8333, 0.8333, 0.5174], ["C", 0.6667, 1.0, 0.5174], ["C", 0.8333, 0.3333, 0.5174], ["C", 0.0, 0.6667, 0.5174], ["C", 0.0, 0.1667, 0.5174], ["Si", 0.1667, 0.5, 0.477], ["Si", 0.3333, 0.8333, 0.477], ["Si", 0.1667, 1.0, 0.477], ["Si", 0.3333, 0.3333, 0.477], ["Si", 0.5, 0.6667, 0.477], ["Si", 0.5, 0.1667, 0.477], ["Si", 0.6667, 0.5, 0.477], ["Si", 0.8333, 0.8333, 0.477], ["Si", 0.6667, 1.0, 0.477], ["Si", 0.8333, 0.3333, 0.477], ["Si", 0.0, 0.6667, 0.477], ["Si", 0.0, 0.1667, 0.477], ["C", 0.1667, 0.6667, 0.4636], ["C", 0.3333, 0.0, 0.4636], ["C", 0.1667, 0.1667, 0.4636], ["C", 0.3333, 0.5, 0.4636], ["C", 0.5, 0.8333, 0.4636], ["C", 0.5, 0.3333, 0.4636], ["C", 0.6667, 0.6667, 0.4636], ["C", 0.8333, 0.0, 0.4636], ["C", 0.6667, 0.1667, 0.4636], ["C", 0.8333, 0.5, 0.4636], ["C", 0.0, 0.8333, 0.4636], ["C", 0.0, 0.3333, 0.4636], ["Si", 0.1667, 0.6667, 0.4233], ["Si", 0.3333, 0.0, 0.4233], ["Si", 0.1667, 0.1667, 0.4233], ["Si", 0.3333, 0.5, 0.4233], ["Si", 0.5, 0.8333, 0.4233], ["Si", 0.5, 0.3333, 0.4233], ["Si", 0.6667, 0.6667, 0.4233], ["Si", 0.8333, 0.0, 0.4233], ["Si", 0.6667, 0.1667, 0.4233], ["Si", 0.8333, 0.5, 0.4233], ["Si", 0.0, 0.8333, 0.4233], ["Si", 0.0, 0.3333, 0.4233], ["C", 1.0, 0.5, 0.41], ["C", 0.1667, 0.8333, 0.41], ["C", 0.0, 0.0, 0.41], ["C", 0.1667, 0.3333, 0.41], ["C", 0.3333, 0.6667, 0.41], ["C", 0.3333, 0.1667, 0.41], ["C", 0.5, 0.5, 0.41], ["C", 0.6667, 0.8333, 0.41], ["C", 0.5, 1.0, 0.41], ["C", 0.6667, 0.3333, 0.41], ["C", 0.8333, 0.6667, 0.41], ["C", 0.8333, 0.1667, 0.41], ["Si", 1.0, 0.5, 0.3696], ["Si", 0.1667, 0.8333, 0.3696], ["Si", 0.0, 0.0, 0.3696], ["Si", 0.1667, 0.3333, 0.3696], ["Si", 0.3333, 0.6667, 0.3696], ["Si", 0.3333, 0.1667, 0.3696], ["Si", 0.5, 0.5, 0.3696], ["Si", 0.6667, 0.8333, 0.3696], ["Si", 0.5, 1.0, 0.3696], ["Si", 0.6667, 0.3333, 0.3696], ["Si", 0.8333, 0.6667, 0.3696], ["Si", 0.8333, 0.1667, 0.3696], ["C", 0.1667, 0.6667, 0.3562], ["C", 0.3333, 0.0, 0.3562], ["C", 0.1667, 0.1667, 0.3562], ["C", 0.3333, 0.5, 0.3562], ["C", 0.5, 0.8333, 0.3562], ["C", 0.5, 0.3333, 0.3562], ["C", 0.6667, 0.6667, 0.3562], ["C", 0.8333, 0.0, 0.3562], ["C", 0.6667, 0.1667, 0.3562], ["C", 0.8333, 0.5, 0.3562], ["C", 0.0, 0.8333, 0.3562], ["C", 0.0, 0.3333, 0.3562], ["H", 0.1667, 0.6667, 0.3334], ["H", 0.3333, 0.0, 0.3334], ["H", 0.1667, 0.1667, 0.3334], ["H", 0.3333, 0.5, 0.3334], ["H", 0.5, 0.8333, 0.3334], ["H", 0.5, 0.3333, 0.3334], ["H", 0.6667, 0.6667, 0.3334], ["H", 0.8333, 0.0, 0.3334], ["H", 0.6667, 0.1667, 0.3334], ["H", 0.8333, 0.5, 0.3334], ["H", 0.0, 0.8333, 0.3334], ["H", 0.0, 0.3333, 0.3334], ["Si", 0.0004, 0.5061, 0.001], ["Si", 0.1676, 0.8393, 0.9997], ["Si", 0.9963, 0.0009, 0.9995], ["Si", 0.1679, 0.3376, 0.0011], ["Si", 0.3311, 0.6678, 0.0003], ["Si", 0.3346, 0.171, 0.0003], ["Si", 0.4983, 0.5001, 0.0012], ["Si", 0.6634, 0.8326, 0.9997], ["Si", 0.4956, 0.0016, 0.9987], ["Si", 0.6686, 0.3382, 0.9997], ["Si", 0.8328, 0.6735, 0.9997], ["Si", 0.8355, 0.1706, 0.0004], ["C", 0.1669, 0.6718, 0.0132], ["C", 0.3333, 0.0036, 0.0139], ["C", 0.1645, 0.1684, 0.0127], ["C", 0.332, 0.5019, 0.0142], ["C", 0.4985, 0.836, 0.0125], ["C", 0.5016, 0.3353, 0.0136], ["C", 0.6649, 0.6682, 0.0137], ["C", 0.8312, 0.0016, 0.013], ["C", 0.6666, 0.1681, 0.0121], ["C", 0.8332, 0.5055, 0.0135], ["C", 0.0006, 0.8379, 0.0131], ["C", 0.0007, 0.3369, 0.0137], ["Si", 0.1668, 0.6679, 0.0537], ["Si", 0.3334, 0.0004, 0.0538], ["Si", 0.1661, 0.1665, 0.0536], ["Si", 0.333, 0.5003, 0.0542], ["Si", 0.4997, 0.8339, 0.0533], ["Si", 0.5007, 0.3336, 0.0538], ["Si", 0.6665, 0.6668, 0.0538], ["Si", 0.8329, 0.0002, 0.0536], ["Si", 0.6664, 0.1665, 0.0533], ["Si", 0.833, 0.5012, 0.0537], ["Si", 0.0003, 0.8343, 0.0536], ["Si", 0.0001, 0.3338, 0.0541], ["C", 0.1667, 0.5, 0.067], ["C", 0.3333, 0.8333, 0.067], ["C", 0.1667, 1.0, 0.067], ["C", 0.3333, 0.3333, 0.067], ["C", 0.5, 0.6667, 0.067], ["C", 0.5, 0.1667, 0.067], ["C", 0.6667, 0.5, 0.067], ["C", 0.8333, 0.8333, 0.067], ["C", 0.6667, 1.0, 0.067], ["C", 0.8333, 0.3333, 0.067], ["C", 0.0, 0.6667, 0.067], ["C", 0.0, 0.1667, 0.067], ["Si", 0.1667, 0.5, 0.1074], ["Si", 0.3333, 0.8333, 0.1074], ["Si", 0.1667, 1.0, 0.1074], ["Si", 0.3333, 0.3333, 0.1074], ["Si", 0.5, 0.6667, 0.1074], ["Si", 0.5, 0.1667, 0.1074], ["Si", 0.6667, 0.5, 0.1074], ["Si", 0.8333, 0.8333, 0.1074], ["Si", 0.6667, 1.0, 0.1074], ["Si", 0.8333, 0.3333, 0.1074], ["Si", 0.0, 0.6667, 0.1074], ["Si", 0.0, 0.1667, 0.1074], ["C", 0.1667, 0.6667, 0.1208], ["C", 0.3333, 0.0, 0.1208], ["C", 0.1667, 0.1667, 0.1208], ["C", 0.3333, 0.5, 0.1208], ["C", 0.5, 0.8333, 0.1208], ["C", 0.5, 0.3333, 0.1208], ["C", 0.6667, 0.6667, 0.1208], ["C", 0.8333, 0.0, 0.1208], ["C", 0.6667, 0.1667, 0.1208], ["C", 0.8333, 0.5, 0.1208], ["C", 0.0, 0.8333, 0.1208], ["C", 0.0, 0.3333, 0.1208], ["Si", 0.1667, 0.6667, 0.1611], ["Si", 0.3333, 0.0, 0.1611], ["Si", 0.1667, 0.1667, 0.1611], ["Si", 0.3333, 0.5, 0.1611], ["Si", 0.5, 0.8333, 0.1611], ["Si", 0.5, 0.3333, 0.1611], ["Si", 0.6667, 0.6667, 0.1611], ["Si", 0.8333, 0.0, 0.1611], ["Si", 0.6667, 0.1667, 0.1611], ["Si", 0.8333, 0.5, 0.1611], ["Si", 0.0, 0.8333, 0.1611], ["Si", 0.0, 0.3333, 0.1611], ["C", 1.0, 0.5, 0.1744], ["C", 0.1667, 0.8333, 0.1744], ["C", 0.0, 0.0, 0.1744], ["C", 0.1667, 0.3333, 0.1744], ["C", 0.3333, 0.6667, 0.1744], ["C", 0.3333, 0.1667, 0.1744], ["C", 0.5, 0.5, 0.1744], ["C", 0.6667, 0.8333, 0.1744], ["C", 0.5, 1.0, 0.1744], ["C", 0.6667, 0.3333, 0.1744], ["C", 0.8333, 0.6667, 0.1744], ["C", 0.8333, 0.1667, 0.1744], ["Si", 1.0, 0.5, 0.2148], ["Si", 0.1667, 0.8333, 0.2148], ["Si", 0.0, 0.0, 0.2148], ["Si", 0.1667, 0.3333, 0.2148], ["Si", 0.3333, 0.6667, 0.2148], ["Si", 0.3333, 0.1667, 0.2148], ["Si", 0.5, 0.5, 0.2148], ["Si", 0.6667, 0.8333, 0.2148], ["Si", 0.5, 1.0, 0.2148], ["Si", 0.6667, 0.3333, 0.2148], ["Si", 0.8333, 0.6667, 0.2148], ["Si", 0.8333, 0.1667, 0.2148], ["C", 0.1667, 0.6667, 0.2282], ["C", 0.3333, 0.0, 0.2282], ["C", 0.1667, 0.1667, 0.2282], ["C", 0.3333, 0.5, 0.2282], ["C", 0.5, 0.8333, 0.2282], ["C", 0.5, 0.3333, 0.2282], ["C", 0.6667, 0.6667, 0.2282], ["C", 0.8333, 0.0, 0.2282], ["C", 0.6667, 0.1667, 0.2282], ["C", 0.8333, 0.5, 0.2282], ["C", 0.0, 0.8333, 0.2282], ["C", 0.0, 0.3333, 0.2282], ["H", 0.1667, 0.6667, 0.251], ["H", 0.3333, 0.0, 0.251], ["H", 0.1667, 0.1667, 0.251], ["H", 0.3333, 0.5, 0.251], ["H", 0.5, 0.8333, 0.251], ["H", 0.5, 0.3333, 0.251], ["H", 0.6667, 0.6667, 0.251], ["H", 0.8333, 0.0, 0.251], ["H", 0.6667, 0.1667, 0.251], ["H", 0.8333, 0.5, 0.251], ["H", 0.0, 0.8333, 0.251], ["H", 0.0, 0.3333, 0.251], ["Al", 0.1658, 0.7521, 0.7539], ["Al", 0.6203, 0.5417, 0.7564], ["O", 0.7878, 0.7728, 0.8101], ["O", 0.981, 0.2658, 0.7736], ["O", 0.5167, 0.4929, 0.6202], ["O", 0.9787, 0.0072, 0.9638], ["O", 0.4778, 0.488, 0.9668], ["O", 0.9534, 0.3432, 0.6694], ["O", 0.1706, 0.339, 0.9642], ["O", 0.5501, 0.6261, 0.7771], ["O", 0.6871, 0.343, 0.9649], ["Al", 0.7912, 0.8107, 0.942], ["O", 0.5396, 0.3496, 0.7589], ["Al", 0.1129, 0.4247, 0.7565], ["O", 0.6579, 0.5336, 0.665], ["O", 0.6662, 0.8287, 0.9649], ["Al", 0.7643, 0.2803, 0.89], ["O", 0.8338, 0.1804, 0.6188], ["O", 0.7453, 0.1927, 0.7155], ["O", 0.1773, 0.854, 0.9647], ["O", 0.6907, 0.5753, 0.8657], ["O", 0.8368, 0.6979, 0.9653], ["Al", 0.7653, 0.5894, 0.6971], ["O", 0.3398, 0.3753, 0.6766], ["O", 0.5584, 0.3411, 0.8203], ["Al", 0.118, 0.9978, 0.7818], ["O", 0.4048, 0.0243, 0.8609], ["Al", 0.7404, 0.3802, 0.8223], ["Sr", 0.1897, 0.1587, 0.6487], ["O", 0.466, 0.0675, 0.7937], ["Sr", 0.8969, 0.0974, 0.7269], ["Sr", 0.8192, 0.877, 0.6575], ["Al", 0.4348, 0.1422, 0.8883], ["O", 0.1683, 0.8576, 0.6189], ["O", 0.8323, 0.0726, 0.8206], ["Al", 0.8156, 0.1523, 0.79], ["O", 0.4968, 0.7982, 0.8023], ["O", 0.6287, 0.5908, 0.7189], ["Al", 0.7802, 0.2959, 0.6853], ["Sr", 0.5869, 0.9921, 0.8428], ["O", 0.6053, 0.1969, 0.6682], ["O", 0.4735, 0.9959, 0.9637], ["O", 0.5027, 0.6732, 0.6688], ["O", 0.761, 0.276, 0.7986], ["O", 0.7863, 0.385, 0.8589], ["O", 0.1391, 0.3457, 0.7264], ["Al", 0.409, 0.666, 0.7672], ["O", 0.1763, 0.8511, 0.723], ["O", 0.6322, 0.8285, 0.6213], ["O", 0.8187, 0.4647, 0.6993], ["O", 0.4201, 0.5731, 0.9174], ["Sr", 0.2039, 0.3217, 0.8125], ["O", 0.1406, 0.3334, 0.621], ["Al", 0.7373, 0.7626, 0.8808], ["O", 0.986, 0.9966, 0.6203], ["Sr", 0.2222, 0.5207, 0.6917], ["Sr", 0.1039, 0.7174, 0.6571], ["O", 0.6695, 0.3376, 0.6175], ["O", 0.4266, 0.2989, 0.8765], ["Sr", 0.5065, 0.9754, 0.7082], ["Al", 0.0483, 0.9041, 0.7154], ["O", 0.2585, 0.5068, 0.7795], ["O", 0.0718, 0.5625, 0.7486], ["O", 0.0167, 0.1648, 0.9127], ["Al", 0.4653, 0.7954, 0.6422], ["O", 0.3356, 0.1676, 0.9657], ["Sr", 0.0097, 0.6773, 0.9266], ["O", 0.6415, 0.7944, 0.8519], ["O", 0.0348, 0.9852, 0.7485], ["O", 0.3265, 0.6509, 0.9656], ["O", 0.3541, 0.8112, 0.7606], ["O", 0.0112, 0.7012, 0.8754], ["O", 0.9918, 0.5002, 0.9664], ["O", 0.055, 0.0092, 0.8162], ["O", 0.9126, 0.7627, 0.6931], ["O", 0.7413, 0.896, 0.9115], ["Al", 0.5047, 0.9412, 0.7805], ["O", 0.8339, 0.6619, 0.6189], ["Al", 0.325, 0.0163, 0.9492], ["Sr", 0.2918, 0.2484, 0.7252], ["O", 0.8626, 0.1959, 0.9639], ["Al", 0.5202, 0.4299, 0.8502], ["Al", 0.4644, 0.2279, 0.7888], ["O", 0.3005, 0.0156, 0.9131], ["Al", 0.5787, 0.6945, 0.8166], ["O", 0.5075, 0.9971, 0.619], ["Al", 0.9803, 0.335, 0.6334], ["Al", 0.6889, 0.5021, 0.6304], ["Al", 0.8741, 0.9404, 0.8293], ["Al", 0.4795, 0.5071, 0.6578], ["O", 0.0819, 0.809, 0.7829], ["O", 0.4182, 0.66, 0.7282], ["O", 0.8022, 0.6045, 0.7632], ["Al", 0.8588, 0.5791, 0.8588], ["O", 0.7907, 0.7006, 0.9132], ["Sr", 0.8011, 0.3812, 0.7496], ["O", 0.8666, 0.5709, 0.8203], ["O", 0.6816, 0.0277, 0.7665], ["Sr", 0.495, 0.829, 0.9268], ["Sr", 0.1543, 0.9396, 0.86], ["Al", 0.8423, 0.3486, 0.9503], ["Al", 0.8712, 0.0513, 0.8918], ["O", 0.9074, 0.9375, 0.8676], ["O", 0.694, 0.8914, 0.7017], ["Al", 0.0167, 0.1773, 0.9482], ["O", 0.3319, 0.6662, 0.6196], ["O", 0.7753, 0.1308, 0.8794], ["Al", 0.5362, 0.161, 0.6345], ["O", 0.9994, 0.4985, 0.6192], ["O", 0.4473, 0.5168, 0.8308], ["O", 0.3842, 0.1722, 0.6199], ["O", 0.3652, 0.8206, 0.669], ["O", 0.881, 0.4024, 0.9156], ["Al", 0.3399, 0.507, 0.9493], ["Sr", 0.5773, 0.4453, 0.9216], ["Al", 0.8895, 0.699, 0.7934], ["O", 0.5986, 0.2246, 0.9065], ["O", 0.2789, 0.1718, 0.7825], ["O", 0.094, 0.0525, 0.6931], ["Al", 0.5669, 0.7124, 0.7065]]}, "structure_after_r2scan": {"lattice_angstrom": [[9.228, 5.328, 0.0], [-9.228, 5.328, 0.0], [0.0, 0.0, 46.892]], "sites_fractional": [["Si", 0.0022, 0.5016, 0.584], ["Si", 0.1675, 0.8385, 0.5855], ["Si", 0.9946, 0.996, 0.5861], ["Si", 0.1639, 0.3304, 0.5856], ["Si", 0.3303, 0.6645, 0.5851], ["Si", 0.3444, 0.1645, 0.5852], ["Si", 0.5004, 0.4972, 0.584], ["Si", 0.6598, 0.8309, 0.5863], ["Si", 0.4992, 0.9945, 0.5832], ["Si", 0.6701, 0.331, 0.5808], ["Si", 0.8379, 0.6705, 0.5832], ["Si", 0.8316, 0.1647, 0.584], ["C", 0.1668, 0.6685, 0.5716], ["C", 0.3354, 0.9988, 0.5704], ["C", 0.1703, 0.1647, 0.5738], ["C", 0.3327, 0.497, 0.5724], ["C", 0.4972, 0.8286, 0.5707], ["C", 0.5026, 0.3337, 0.5702], ["C", 0.6663, 0.6667, 0.572], ["C", 0.8289, 0.9966, 0.5718], ["C", 0.6659, 0.1636, 0.5699], ["C", 0.8354, 0.5011, 0.5704], ["C", 0.0004, 0.8349, 0.5707], ["C", 0.0004, 0.3327, 0.5706], ["Si", 0.1669, 0.6674, 0.5312], ["Si", 0.3332, 0.9995, 0.5307], ["Si", 0.1674, 0.166, 0.5319], ["Si", 0.333, 0.4993, 0.5313], ["Si", 0.4994, 0.8324, 0.5308], ["Si", 0.4997, 0.3331, 0.5302], ["Si", 0.6665, 0.6673, 0.5311], ["Si", 0.832, 0.9988, 0.5313], ["Si", 0.6665, 0.1657, 0.5301], ["Si", 0.8342, 0.5005, 0.5303], ["Si", 0.0001, 0.8338, 0.5309], ["Si", 0.0003, 0.3332, 0.5308], ["C", 0.1667, 0.5, 0.5174], ["C", 0.3333, 0.8333, 0.5174], ["C", 0.1667, 1.0, 0.5174], ["C", 0.3333, 0.3333, 0.5174], ["C", 0.5, 0.6667, 0.5174], ["C", 0.5, 0.1667, 0.5174], ["C", 0.6667, 0.5, 0.5174], ["C", 0.8333, 0.8333, 0.5174], ["C", 0.6667, 1.0, 0.5174], ["C", 0.8333, 0.3333, 0.5174], ["C", 0.0, 0.6667, 0.5174], ["C", 0.0, 0.1667, 0.5174], ["Si", 0.1667, 0.5, 0.477], ["Si", 0.3333, 0.8333, 0.477], ["Si", 0.1667, 1.0, 0.477], ["Si", 0.3333, 0.3333, 0.477], ["Si", 0.5, 0.6667, 0.477], ["Si", 0.5, 0.1667, 0.477], ["Si", 0.6667, 0.5, 0.477], ["Si", 0.8333, 0.8333, 0.477], ["Si", 0.6667, 1.0, 0.477], ["Si", 0.8333, 0.3333, 0.477], ["Si", 0.0, 0.6667, 0.477], ["Si", 0.0, 0.1667, 0.477], ["C", 0.1667, 0.6667, 0.4636], ["C", 0.3333, 0.0, 0.4636], ["C", 0.1667, 0.1667, 0.4636], ["C", 0.3333, 0.5, 0.4636], ["C", 0.5, 0.8333, 0.4636], ["C", 0.5, 0.3333, 0.4636], ["C", 0.6667, 0.6667, 0.4636], ["C", 0.8333, 0.0, 0.4636], ["C", 0.6667, 0.1667, 0.4636], ["C", 0.8333, 0.5, 0.4636], ["C", 0.0, 0.8333, 0.4636], ["C", 0.0, 0.3333, 0.4636], ["Si", 0.1667, 0.6667, 0.4233], ["Si", 0.3333, 0.0, 0.4233], ["Si", 0.1667, 0.1667, 0.4233], ["Si", 0.3333, 0.5, 0.4233], ["Si", 0.5, 0.8333, 0.4233], ["Si", 0.5, 0.3333, 0.4233], ["Si", 0.6667, 0.6667, 0.4233], ["Si", 0.8333, 0.0, 0.4233], ["Si", 0.6667, 0.1667, 0.4233], ["Si", 0.8333, 0.5, 0.4233], ["Si", 0.0, 0.8333, 0.4233], ["Si", 0.0, 0.3333, 0.4233], ["C", 1.0, 0.5, 0.41], ["C", 0.1667, 0.8333, 0.41], ["C", 0.0, 0.0, 0.41], ["C", 0.1667, 0.3333, 0.41], ["C", 0.3333, 0.6667, 0.41], ["C", 0.3333, 0.1667, 0.41], ["C", 0.5, 0.5, 0.41], ["C", 0.6667, 0.8333, 0.41], ["C", 0.5, 1.0, 0.41], ["C", 0.6667, 0.3333, 0.41], ["C", 0.8333, 0.6667, 0.41], ["C", 0.8333, 0.1667, 0.41], ["Si", 1.0, 0.5, 0.3696], ["Si", 0.1667, 0.8333, 0.3696], ["Si", 0.0, 0.0, 0.3696], ["Si", 0.1667, 0.3333, 0.3696], ["Si", 0.3333, 0.6667, 0.3696], ["Si", 0.3333, 0.1667, 0.3696], ["Si", 0.5, 0.5, 0.3696], ["Si", 0.6667, 0.8333, 0.3696], ["Si", 0.5, 1.0, 0.3696], ["Si", 0.6667, 0.3333, 0.3696], ["Si", 0.8333, 0.6667, 0.3696], ["Si", 0.8333, 0.1667, 0.3696], ["C", 0.1667, 0.6667, 0.3562], ["C", 0.3333, 0.0, 0.3562], ["C", 0.1667, 0.1667, 0.3562], ["C", 0.3333, 0.5, 0.3562], ["C", 0.5, 0.8333, 0.3562], ["C", 0.5, 0.3333, 0.3562], ["C", 0.6667, 0.6667, 0.3562], ["C", 0.8333, 0.0, 0.3562], ["C", 0.6667, 0.1667, 0.3562], ["C", 0.8333, 0.5, 0.3562], ["C", 0.0, 0.8333, 0.3562], ["C", 0.0, 0.3333, 0.3562], ["H", 0.1667, 0.6667, 0.3334], ["H", 0.3333, 0.0, 0.3334], ["H", 0.1667, 0.1667, 0.3334], ["H", 0.3333, 0.5, 0.3334], ["H", 0.5, 0.8333, 0.3334], ["H", 0.5, 0.3333, 0.3334], ["H", 0.6667, 0.6667, 0.3334], ["H", 0.8333, 0.0, 0.3334], ["H", 0.6667, 0.1667, 0.3334], ["H", 0.8333, 0.5, 0.3334], ["H", 0.0, 0.8333, 0.3334], ["H", 0.0, 0.3333, 0.3334], ["Si", 0.9993, 0.502, 0.0007], ["Si", 0.1654, 0.8348, 0.0001], ["Si", 0.0, 0.0013, 0.0], ["Si", 0.1677, 0.3345, 0.0008], ["Si", 0.3311, 0.6662, 1.0], ["Si", 0.3349, 0.1685, 0.9999], ["Si", 0.4989, 0.4986, 0.001], ["Si", 0.6635, 0.8298, 0.9995], ["Si", 0.4951, 0.9979, 0.9988], ["Si", 0.6686, 0.3351, 0.9995], ["Si", 0.8325, 0.6712, 0.0], ["Si", 0.8356, 0.1663, 0.0005], ["C", 0.166, 0.668, 0.0131], ["C", 0.3326, 0.0009, 0.0137], ["C", 0.1677, 0.1684, 0.0132], ["C", 0.3321, 0.5001, 0.0139], ["C", 0.4987, 0.8336, 0.0125], ["C", 0.5018, 0.3335, 0.0132], ["C", 0.6647, 0.666, 0.0138], ["C", 0.8312, 0.9985, 0.013], ["C", 0.6664, 0.1653, 0.012], ["C", 0.8329, 0.503, 0.0134], ["C", 1.0, 0.8353, 0.0134], ["C", 0.0007, 0.3341, 0.0136], ["Si", 0.1665, 0.667, 0.0536], ["Si", 0.3332, 0.0001, 0.0536], ["Si", 0.167, 0.1669, 0.0536], ["Si", 0.3328, 0.4998, 0.0539], ["Si", 0.4997, 0.8335, 0.0532], ["Si", 0.5007, 0.3332, 0.0536], ["Si", 0.6663, 0.6664, 0.0537], ["Si", 0.8325, 0.9995, 0.0535], ["Si", 0.6663, 0.1659, 0.0531], ["Si", 0.8329, 0.5008, 0.0536], ["Si", 0.0001, 0.8338, 0.0536], ["Si", 0.0003, 0.3334, 0.0539], ["C", 0.1667, 0.5, 0.067], ["C", 0.3333, 0.8333, 0.067], ["C", 0.1667, 1.0, 0.067], ["C", 0.3333, 0.3333, 0.067], ["C", 0.5, 0.6667, 0.067], ["C", 0.5, 0.1667, 0.067], ["C", 0.6667, 0.5, 0.067], ["C", 0.8333, 0.8333, 0.067], ["C", 0.6667, 1.0, 0.067], ["C", 0.8333, 0.3333, 0.067], ["C", 0.0, 0.6667, 0.067], ["C", 0.0, 0.1667, 0.067], ["Si", 0.1667, 0.5, 0.1074], ["Si", 0.3333, 0.8333, 0.1074], ["Si", 0.1667, 1.0, 0.1074], ["Si", 0.3333, 0.3333, 0.1074], ["Si", 0.5, 0.6667, 0.1074], ["Si", 0.5, 0.1667, 0.1074], ["Si", 0.6667, 0.5, 0.1074], ["Si", 0.8333, 0.8333, 0.1074], ["Si", 0.6667, 1.0, 0.1074], ["Si", 0.8333, 0.3333, 0.1074], ["Si", 0.0, 0.6667, 0.1074], ["Si", 0.0, 0.1667, 0.1074], ["C", 0.1667, 0.6667, 0.1208], ["C", 0.3333, 0.0, 0.1208], ["C", 0.1667, 0.1667, 0.1208], ["C", 0.3333, 0.5, 0.1208], ["C", 0.5, 0.8333, 0.1208], ["C", 0.5, 0.3333, 0.1208], ["C", 0.6667, 0.6667, 0.1208], ["C", 0.8333, 0.0, 0.1208], ["C", 0.6667, 0.1667, 0.1208], ["C", 0.8333, 0.5, 0.1208], ["C", 0.0, 0.8333, 0.1208], ["C", 0.0, 0.3333, 0.1208], ["Si", 0.1667, 0.6667, 0.1611], ["Si", 0.3333, 0.0, 0.1611], ["Si", 0.1667, 0.1667, 0.1611], ["Si", 0.3333, 0.5, 0.1611], ["Si", 0.5, 0.8333, 0.1611], ["Si", 0.5, 0.3333, 0.1611], ["Si", 0.6667, 0.6667, 0.1611], ["Si", 0.8333, 0.0, 0.1611], ["Si", 0.6667, 0.1667, 0.1611], ["Si", 0.8333, 0.5, 0.1611], ["Si", 0.0, 0.8333, 0.1611], ["Si", 0.0, 0.3333, 0.1611], ["C", 1.0, 0.5, 0.1744], ["C", 0.1667, 0.8333, 0.1744], ["C", 0.0, 0.0, 0.1744], ["C", 0.1667, 0.3333, 0.1744], ["C", 0.3333, 0.6667, 0.1744], ["C", 0.3333, 0.1667, 0.1744], ["C", 0.5, 0.5, 0.1744], ["C", 0.6667, 0.8333, 0.1744], ["C", 0.5, 1.0, 0.1744], ["C", 0.6667, 0.3333, 0.1744], ["C", 0.8333, 0.6667, 0.1744], ["C", 0.8333, 0.1667, 0.1744], ["Si", 1.0, 0.5, 0.2148], ["Si", 0.1667, 0.8333, 0.2148], ["Si", 0.0, 0.0, 0.2148], ["Si", 0.1667, 0.3333, 0.2148], ["Si", 0.3333, 0.6667, 0.2148], ["Si", 0.3333, 0.1667, 0.2148], ["Si", 0.5, 0.5, 0.2148], ["Si", 0.6667, 0.8333, 0.2148], ["Si", 0.5, 1.0, 0.2148], ["Si", 0.6667, 0.3333, 0.2148], ["Si", 0.8333, 0.6667, 0.2148], ["Si", 0.8333, 0.1667, 0.2148], ["C", 0.1667, 0.6667, 0.2282], ["C", 0.3333, 0.0, 0.2282], ["C", 0.1667, 0.1667, 0.2282], ["C", 0.3333, 0.5, 0.2282], ["C", 0.5, 0.8333, 0.2282], ["C", 0.5, 0.3333, 0.2282], ["C", 0.6667, 0.6667, 0.2282], ["C", 0.8333, 0.0, 0.2282], ["C", 0.6667, 0.1667, 0.2282], ["C", 0.8333, 0.5, 0.2282], ["C", 0.0, 0.8333, 0.2282], ["C", 0.0, 0.3333, 0.2282], ["H", 0.1667, 0.6667, 0.251], ["H", 0.3333, 0.0, 0.251], ["H", 0.1667, 0.1667, 0.251], ["H", 0.3333, 0.5, 0.251], ["H", 0.5, 0.8333, 0.251], ["H", 0.5, 0.3333, 0.251], ["H", 0.6667, 0.6667, 0.251], ["H", 0.8333, 0.0, 0.251], ["H", 0.6667, 0.1667, 0.251], ["H", 0.8333, 0.5, 0.251], ["H", 0.0, 0.8333, 0.251], ["H", 0.0, 0.3333, 0.251], ["Al", 0.1634, 0.7072, 0.7539], ["Al", 0.6194, 0.496, 0.7564], ["O", 0.7856, 0.7276, 0.8098], ["O", 0.9816, 0.2168, 0.7743], ["O", 0.5199, 0.4861, 0.6201], ["O", 0.9983, 0.0171, 0.9656], ["O", 0.4815, 0.4903, 0.9664], ["O", 0.9626, 0.3352, 0.6689], ["O", 0.1712, 0.336, 0.9636], ["O", 0.5469, 0.5777, 0.777], ["O", 0.6855, 0.3356, 0.9645], ["Al", 0.7433, 0.7505, 0.9411], ["O", 0.5381, 0.3024, 0.7583], ["Al", 0.1118, 0.3781, 0.7574], ["O", 0.6589, 0.5117, 0.6651], ["O", 0.6592, 0.8177, 0.9646], ["Al", 0.7591, 0.2411, 0.8907], ["O", 0.8352, 0.1797, 0.6184], ["O", 0.7608, 0.1606, 0.7129], ["O", 0.1712, 0.8447, 0.9651], ["O", 0.6869, 0.5325, 0.8644], ["O", 0.8323, 0.6896, 0.9654], ["Al", 0.7658, 0.5588, 0.6975], ["O", 0.3382, 0.3454, 0.6769], ["O", 0.5631, 0.301, 0.82], ["Al", 0.1166, 0.9556, 0.7822], ["O", 0.3965, 0.9677, 0.864], ["Al", 0.746, 0.3417, 0.8224], ["Sr", 0.1844, 0.1347, 0.6482], ["O", 0.471, 0.0262, 0.7955], ["Sr", 0.8974, 0.0529, 0.7278], ["Sr", 0.8206, 0.8423, 0.6566], ["Al", 0.4282, 0.101, 0.8882], ["O", 0.1679, 0.8583, 0.6192], ["O", 0.819, 0.0218, 0.8204], ["Al", 0.8131, 0.1097, 0.7902], ["O", 0.4996, 0.7549, 0.8011], ["O", 0.6278, 0.5547, 0.7195], ["Al", 0.7861, 0.2729, 0.6845], ["Sr", 0.5765, 0.9401, 0.8432], ["O", 0.611, 0.1834, 0.668], ["O", 0.4704, 0.9879, 0.9638], ["O", 0.4965, 0.6423, 0.6691], ["O", 0.769, 0.2414, 0.7982], ["O", 0.7868, 0.3438, 0.8591], ["O", 0.1363, 0.3014, 0.7268], ["Al", 0.4076, 0.6226, 0.7679], ["O", 0.1724, 0.8003, 0.7224], ["O", 0.6329, 0.8177, 0.6216], ["O", 0.8128, 0.4311, 0.7012], ["O", 0.4136, 0.5636, 0.9168], ["Sr", 0.2035, 0.2778, 0.8137], ["O", 0.1441, 0.3276, 0.6208], ["Al", 0.7227, 0.7138, 0.8805], ["O", 0.978, 0.9886, 0.6202], ["Sr", 0.2132, 0.4847, 0.6942], ["Sr", 0.1324, 0.7143, 0.6563], ["O", 0.6715, 0.3315, 0.6172], ["O", 0.4171, 0.2521, 0.8742], ["Sr", 0.5217, 0.9523, 0.7088], ["Al", 0.0551, 0.8662, 0.7151], ["O", 0.2574, 0.4622, 0.7803], ["O", 0.0728, 0.517, 0.7488], ["O", 0.0046, 0.1375, 0.9124], ["Al", 0.4707, 0.7685, 0.6434], ["O", 0.3402, 0.1636, 0.9651], ["Sr", 0.997, 0.6616, 0.928], ["O", 0.6385, 0.7493, 0.8507], ["O", 0.0424, 0.9472, 0.7482], ["O", 0.3266, 0.6497, 0.9651], ["O", 0.3501, 0.7687, 0.7615], ["O", 0.0007, 0.6672, 0.8771], ["O", 0.9866, 0.491, 0.966], ["O", 0.0473, 0.9654, 0.8162], ["O", 0.9124, 0.7317, 0.6933], ["O", 0.7286, 0.8517, 0.9107], ["Al", 0.5034, 0.8987, 0.7804], ["O", 0.8325, 0.658, 0.6186], ["Al", 0.3188, 0.0035, 0.95], ["Sr", 0.2949, 0.2117, 0.7247], ["O", 0.8617, 0.1871, 0.964], ["Al", 0.5197, 0.387, 0.8492], ["Al", 0.4662, 0.1849, 0.7892], ["O", 0.2925, 0.9936, 0.9138], ["Al", 0.5781, 0.6481, 0.8157], ["O", 0.511, 0.9985, 0.6179], ["Al", 0.985, 0.3306, 0.6327], ["Al", 0.693, 0.4952, 0.63], ["Al", 0.8646, 0.8931, 0.8298], ["Al", 0.4764, 0.4777, 0.6581], ["O", 0.0801, 0.7664, 0.7828], ["O", 0.4171, 0.6208, 0.729], ["O", 0.7999, 0.5568, 0.7641], ["Al", 0.8559, 0.5369, 0.8598], ["O", 0.7486, 0.6372, 0.914], ["Sr", 0.8026, 0.3382, 0.7491], ["O", 0.8727, 0.5326, 0.8213], ["O", 0.6789, 0.9922, 0.7654], ["Sr", 0.4921, 0.8274, 0.9255], ["Sr", 0.1491, 0.8975, 0.8589], ["Al", 0.8394, 0.3359, 0.9504], ["Al", 0.8628, 0.0101, 0.8925], ["O", 0.8994, 0.8946, 0.8684], ["O", 0.6941, 0.8537, 0.7017], ["Al", 0.0167, 0.1688, 0.9478], ["O", 0.3299, 0.6622, 0.6198], ["O", 0.7612, 0.0854, 0.8804], ["Al", 0.5393, 0.1561, 0.6345], ["O", 0.0009, 0.4941, 0.6191], ["O", 0.4454, 0.473, 0.8303], ["O", 0.3874, 0.1712, 0.6199], ["O", 0.3847, 0.8142, 0.6693], ["O", 0.8756, 0.372, 0.9151], ["Al", 0.3389, 0.5053, 0.9494], ["Sr", 0.5418, 0.3893, 0.9232], ["Al", 0.8892, 0.655, 0.7938], ["O", 0.5913, 0.1865, 0.9065], ["O", 0.2799, 0.1265, 0.784], ["O", 0.112, 0.0164, 0.6927], ["Al", 0.5649, 0.676, 0.7071]]}, "definitions": "The barrier for holes is the channel's valence edge less the insulator's, and that for electrons is the insulator's conduction edge less the channel's. By our own rule, the glass's valence edge passes over one filled level for every 20 anions, which in oxides usually puts it 0.2 to 0.7 eV under the highest, and with nitrogen can put it further. Its conduction edge passes over up to as many empty levels that are spread over fewer than ten atoms.", "run_times": ["r²SCAN and HSE06 on the channel's crystal (8 atoms): 8 s on 16 vCPUs (Intel Xeon).", "melt, quench and vibrations of the glass with PET-MAD, 6 runs (115 atoms): 1,090 to 1,220 s each on 4 vCPUs (Intel Xeon).", "r²SCAN relaxation of the glass in the DFT code, 6 runs (115 atoms): 148 to 572 s each on 16 vCPUs (Intel Xeon).", "levels of the glass in the DFT code, once with HSE06 and twice with dielectric-dependent PBE0, 6 runs (115 atoms): 304 to 1,011 s each on 16 vCPUs (Intel Xeon).", "melt and quench of the insulator on the channel with PET-MAD, 10 runs (288 atoms): 1,109 to 3,029 s each on 16 vCPUs (AMD EPYC, Intel Xeon).", "r²SCAN relaxation of the stack in the DFT code, 10 runs (384 atoms): 246 to 637 s each on 16 vCPUs (Intel Xeon)."]}